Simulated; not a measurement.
{"formula": "AlNSCl3", "space_group": "P2_1/c", "property": "effective masses", "method": {"name": "r²SCAN+rVV10 without spin–orbit coupling or phonons, as the bare bands' conductivity masses, averaged over each edge's carriers at 300 K", "program": "The DFT code and BoltzTraP2 26.3.1"}, "notes": ["A carrier's mass is the harmonic mean over directions.", "The distance to the next band is the least at one k-point, among the states within 0.1 eV of the edge.", "Coordinates of k are in the reciprocal axes of the conventional cell.", "The remaining notes are on the crystal's structure and ground state.", "In a crystal of molecules, the gap in r²SCAN+rVV10 was typically 35 to 45% narrower than by G₀W₀ in our tests."], "values": {"electron_mass_mₑ": 16, "electron_masses_by_direction_mₑ": {"at 10° from the normal to the bc plane": 9.3, "at 10° from c": 16, "along b": 43}, "electron_density_of_states_mass_mₑ": 15, "effective_density_of_conduction_states_at_300_K_per_cm3": 1.5e+21, "conduction_bottom_at": "zone-boundary point k = (0.5, 0.5, −0.5)", "distance_to_the_next_conduction_band_eV": 0.0, "hole_mass_mₑ": 8.6, "hole_masses_by_direction_mₑ": {"at 15° from the normal to the ab plane": 5.2, "along b": 11, "at 15° from a": 14}, "hole_density_of_states_mass_mₑ": 14, "effective_density_of_valence_states_at_300_K_per_cm3": 1.3e+21, "valence_top_at": "near k = (0.06, 0.21, 0.18)", "distance_to_the_next_valence_band_eV": 0.0}, "structure": {"cell": {"a": 7.264, "b": 9.389, "c": 9.314, "beta": 117.49}, "sites": [["Al", "4e", 0.2609, 0.1318, 0.1606], ["N", "4e", 0.3958, 0.0439, 0.0463], ["S", "4e", 0.3488, 0.5351, 0.3744], ["Cl", "4e", 0.0872, 0.5271, 0.7086], ["Cl", "4e", 0.1095, 0.18, 0.5439], ["Cl", "4e", 0.4524, 0.6726, 0.1277]], "relaxed_in": "r²SCAN+rVV10", "starting_structure": "a calculated one from the Materials Cloud three-dimensional crystals database, as copied in the data set Massive Atomic Diversity"}, "ground_state": {"method": "r²SCAN+rVV10", "program": "dft", "energy_above_hull_meV_per_atom": 180, "magnetic_order": "none"}, "notes_on_the_results": {"notes": ["Two bands meet at the conduction bottom, to within 5 meV.", "The valence band comes within 0.02 eV of its top at a point near k = (0.06, 0.04, −0.26) too."], "on_the_method": {"known_error": "We have no test on crystals of molecules or on bands as narrow as its electrons' and holes', whose masses depend strongly on the functional, and whose real carriers often hop as small polarons."}}, "run_times": {"this_property": ["r²SCAN+rVV10 single point with band energies, 6 runs (24 atoms, 20 k-points): from 7 s (bands at 40 k-points) to 73 s (bands at 320 k-points) on 16 vCPUs, summing to 3.3 min.", "r²SCAN+rVV10 single point with band energies (24 atoms, 20 k-points, bands at 2 k-points): 11 s on 4 vCPUs (AMD EPYC).", "BoltzTraP2, band interpolation and Boltzmann transport (24 atoms, 11 bands, 556 irreducible k-points): 21 s on 4 vCPUs (AMD EPYC).", "Together these used 54 vCPU-minutes."]}}